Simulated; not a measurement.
{"material": "amorphous Al₀.₇Ti₀.₃O₁.₆₅ on monolayer WS₂", "family": "amorphous insulators on monolayer channels", "design": {"channel": "WS2", "host": "Al", "guest": "Ti", "share": 0.3, "nitrogen": 0}, "what": "one periodic stack of amorphous Al₀.₇Ti₀.₃O₁.₆₅ and monolayer WS₂, with two interfaces", "formula": "Al34Ti15W12H8O85S24", "method": "A stack is periodic, with one perfect trigonal prismatic sheet of 12 formula units between the two faces of a film of the insulator. The film was melted and quenched alone by the learned potential PET-MAD, with every mass set to 25 u, and four hydrogens on each face, which extra anions balance (two H₂O in an oxide). Restraints kept it within 21 Å, the anions apart, and each hydrogen on an anion near its face. That potential, with D3's dispersion, laid the sheet on the film and set the stack's height. Then r²SCAN+rVV10 relaxed its atoms for up to about eight steps at Γ, and r²SCAN at one other k-point lined up the sheet and the film's middle by the potentials at their atoms. The insulator's edges are medians over 6 cells of the glass alone, which PET-MAD quenched and r²SCAN relaxed. They are from PBE0 with 1/ε∞ of exact exchange, in one snapshot of PET-MAD's zero-point and 300 K vibrations. The sheet is cut from the 2H crystal, as r²SCAN+rVV10 relaxes that. Its edges are the free sheet's in HSE06, each moved as spin–orbit coupling moves r²SCAN's. The code is our DFT code, but for the crystal, the spin–orbit shifts and the glass's ε∞, which are VASP's.", "check_against_measurements": {"summary": "This method failed its check, against 20 barriers for holes by photoemission on MoS₂ and WS₂ of one or more layers. A change of insulator was 1.31 eV off (root mean square), where 0.5 was allowed and predicting no change gives 1.28. The values were 1.0 eV off, and the worst, one each of TiO₂ and ZnO, 2.5 eV. Three changes of channel on silica were 0.95 eV off, against 0.57. Six conduction edges by internal photoemission were from 0.4 eV too low to 1.4 eV too high. These figures are from before hydrogen was tethered to the anions in the melt. The channel's gap, which the barrier for electrons subtracts, is unchecked, as are the density, the permittivity and the bonds.", "properties": {}}, "caveats": ["The barriers rest on the dipoles of the film's faces, which the potential and the assumed amount of hydrogen set, and the standard errors leave that out. The potential feels no long-range field, and nothing keeps a film unpolarised. So a stack's barriers are for the film's middle, between faces whose own can differ by 2 eV. An insulator that is grown on a sheet may meet it quite differently, and its screening of the sheet's gap isn't included.", "A stack has a gap if r²SCAN gives it over 0.3 eV at its one k-point. The others are averaged in, and the mean is unsound if they are the majority.", "By our own rule, a cell is partly crystallised if its cations' strongest Bragg peak is over half a perfect crystal's. Glassy ones have 0.15 to 0.4 of it, and some lie between.", "The hybrid's gaps of these glasses can miss those of real films by about 2 eV either way. Silica's is 9.9 eV against a measured 8.9 (Afanas'ev and Stesmans, 2000).", "The quick quench leaves defects in some films, such as molecules of water, or silicon with under four anions."], "against_photoemission": "This very pair wasn't compared. In the check's Al₂O₃ on monolayer WS₂, the barrier for holes is 0.32 eV above one group's measured value. This design may miss by another amount.", "this_stack": {"electron_barrier_ev": 0.83, "hole_barrier_ev": 3.14, "r2scan_gap_at_one_k_point_ev": 1.354}, "mean_of_all_stacks": {"electron_barrier_ev": 0.918, "hole_barrier_ev": 3.051, "percent_with_a_gap": 100.0}, "partly_crystallised": false, "strongest_bragg_peak_of_the_cations": 0.235, "closest_pair_across_without_hydrogen": {"atoms": "S–O", "angstrom": 2.9}, "hydrogens_on_no_anion": 0, "oxygens_with_two_or_more_hydrogens": 0, "quench_ps": 14.1, "structure_from_learned_potential": {"lattice_angstrom": [[10.97, 0.0, 0.0], [-5.485, 9.5, 0.0], [0.0, 0.0, 24.726]], "sites_fractional": [["W", 0.1515, 0.6607, 0.0631], ["S", 0.8202, 0.328, 0.9999], ["S", 0.8194, 0.3294, 0.1262], ["W", 0.3204, 0.9959, 0.0632], ["S", 0.9867, 0.6624, 0.9993], ["S", 0.9843, 0.6605, 0.1254], ["W", 0.1529, 0.162, 0.0637], ["S", 0.8186, 0.829, 0.0009], ["S", 0.8201, 0.8284, 0.1267], ["W", 0.3193, 0.4951, 0.0639], ["S", 0.9863, 0.1615, 0.0007], ["S", 0.9868, 0.1626, 0.1272], ["W", 0.487, 0.8287, 0.0636], ["S", 0.1532, 0.495, 0.0002], ["S", 0.1525, 0.4964, 0.1269], ["W", 0.4863, 0.3293, 0.063], ["S", 0.1529, 0.995, 0.0002], ["S", 0.1527, 0.9937, 0.1259], ["W", 0.6521, 0.6614, 0.0637], ["S", 0.3188, 0.3286, 0.0005], ["S", 0.3201, 0.3285, 0.1269], ["W", 0.8197, 0.9958, 0.064], ["S", 0.4857, 0.6615, 0.0006], ["S", 0.4861, 0.6624, 0.1273], ["W", 0.6529, 0.1622, 0.0633], ["S", 0.3196, 0.8285, 0.0006], ["S", 0.3189, 0.8279, 0.1253], ["W", 0.819, 0.4952, 0.0625], ["S", 0.4865, 0.162, 0.9998], ["S", 0.4866, 0.1634, 0.1259], ["W", 0.9856, 0.8274, 0.0631], ["S", 0.6525, 0.4962, 0.9997], ["S", 0.6532, 0.4949, 0.1264], ["W", 0.9868, 0.3286, 0.0636], ["S", 0.6535, 0.9955, 0.0004], ["S", 0.6524, 0.9964, 0.127], ["O", 0.2706, 0.753, 0.4018], ["Al", 0.3921, 0.5377, 0.713], ["Al", 0.8965, 0.5465, 0.3707], ["O", 0.7033, 0.5205, 0.718], ["Ti", 0.4298, 0.7985, 0.4353], ["Al", 0.1035, 0.7287, 0.6087], ["Al", 0.9973, 0.211, 0.3388], ["Ti", 0.7823, 0.7365, 0.7174], ["Al", 0.472, 0.2759, 0.3485], ["Al", 0.4781, 0.5296, 0.8113], ["O", 0.4198, 0.4543, 0.657], ["O", 0.1878, 0.9014, 0.6452], ["O", 0.4654, 0.6805, 0.3863], ["O", 0.5041, 0.1509, 0.3806], ["O", 0.3138, 0.4361, 0.7765], ["O", 0.1427, 0.7503, 0.2196], ["O", 0.2866, 0.5968, 0.6877], ["O", 0.0077, 0.6891, 0.4177], ["Al", 0.8525, 0.3335, 0.7485], ["O", 0.8995, 0.0373, 0.4586], ["O", 0.6289, 0.0942, 0.6853], ["O", 0.9126, 0.8099, 0.4668], ["O", 0.5053, 0.2671, 0.6807], ["O", 0.4925, 0.2878, 0.2799], ["Al", 0.7005, 0.1378, 0.6154], ["O", 0.7606, 0.3845, 0.3526], ["O", 0.4942, 0.8615, 0.7915], ["O", 0.0305, 0.4743, 0.3879], ["O", 0.8267, 0.1454, 0.3661], ["O", 0.2436, 0.2103, 0.4734], ["O", 0.1866, 0.0245, 0.2542], ["O", 0.8126, 0.4564, 0.4958], ["O", 0.7853, 0.6947, 0.7983], ["Ti", 0.7365, 0.0061, 0.4194], ["Al", 0.0868, 0.5073, 0.3194], ["Al", 0.7918, 0.26, 0.3256], ["Al", 0.1189, 0.4768, 0.4457], ["O", 0.0976, 0.7837, 0.8092], ["O", 0.9751, 0.8369, 0.7256], ["O", 0.2034, 0.5947, 0.8225], ["O", 0.2892, 0.9149, 0.3193], ["O", 0.5595, 0.952, 0.3853], ["Ti", 0.5852, 0.4393, 0.6564], ["O", 0.8496, 0.1647, 0.7566], ["Al", 0.831, 0.3035, 0.5033], ["Ti", 0.4998, 0.0029, 0.319], ["O", 0.7543, 0.835, 0.3966], ["O", 0.4852, 0.6675, 0.8503], ["O", 0.7139, 0.1628, 0.4625], ["O", 0.4273, 0.9637, 0.4723], ["Ti", 0.3928, 0.9362, 0.5447], ["O", 0.769, 0.6352, 0.5337], ["O", 0.7171, 0.6906, 0.6489], ["Al", 0.6477, 0.4429, 0.5255], ["O", 0.0239, 0.156, 0.5505], ["Ti", 0.7082, 0.4679, 0.7877], ["O", 0.4298, 0.007, 0.2297], ["O", 0.3003, 0.0381, 0.5477], ["Ti", 0.9559, 0.6634, 0.492], ["O", 0.279, 0.4846, 0.5616], ["Al", 0.2235, 0.6093, 0.5479], ["O", 0.478, 0.4155, 0.3919], ["O", 0.2772, 0.4591, 0.4507], ["Ti", 0.1042, 0.4728, 0.6737], ["Al", 0.1739, 0.0209, 0.598], ["O", 0.8119, 0.2891, 0.5765], ["O", 0.8117, 0.0679, 0.6359], ["O", 0.0695, 0.5411, 0.6059], ["Al", 0.5466, 0.1407, 0.4479], ["O", 0.7647, 0.9633, 0.8389], ["O", 0.1254, 0.3308, 0.6541], ["Ti", 0.6035, 0.6129, 0.38], ["O", 0.9669, 0.8261, 0.8908], ["O", 0.0653, 0.8998, 0.3606], ["Al", 0.9044, 0.8061, 0.3953], ["O", 0.019, 0.0154, 0.8059], ["Al", 0.2845, 0.3137, 0.4098], ["O", 0.037, 0.6403, 0.319], ["Al", 0.0732, 0.6098, 0.7816], ["O", 0.9903, 0.9358, 0.6114], ["Al", 0.5204, 0.1461, 0.7225], ["O", 0.2844, 0.1949, 0.3575], ["Al", 0.1453, 0.0583, 0.3218], ["O", 0.2687, 0.2095, 0.5934], ["O", 0.4707, 0.4236, 0.5358], ["O", 0.9187, 0.6421, 0.6255], ["O", 0.6788, 0.4179, 0.5989], ["O", 0.6285, 0.8826, 0.4743], ["O", 0.1262, 0.6931, 0.7173], ["O", 0.5537, 0.0322, 0.5779], ["O", 0.4944, 0.8452, 0.2875], ["O", 0.8773, 0.3844, 0.6788], ["O", 0.6501, 0.14, 0.2878], ["O", 0.0196, 0.0958, 0.3016], ["O", 0.3079, 0.8311, 0.8775], ["O", 0.9679, 0.334, 0.2976], ["O", 0.0502, 0.2664, 0.8385], ["Al", 0.2554, 0.909, 0.2489], ["O", 0.0515, 0.4323, 0.7513], ["Ti", 0.1683, 0.8745, 0.719], ["O", 0.5626, 0.6126, 0.3087], ["Al", 0.9551, 0.8255, 0.8216], ["O", 0.1034, 0.5896, 0.4956], ["Al", 0.2673, 0.3634, 0.6109], ["Al", 0.8642, 0.4558, 0.6154], ["Ti", 0.4345, 0.6721, 0.3122], ["O", 0.3823, 0.696, 0.503], ["O", 0.5577, 0.4331, 0.8275], ["O", 0.5316, 0.2569, 0.4962], ["Al", 0.1548, 0.4158, 0.8032], ["O", 0.2774, 0.7709, 0.5832], ["Al", 0.3646, 0.2278, 0.5257], ["Al", 0.3697, 0.741, 0.8395], ["Al", 0.4101, 0.538, 0.5031], ["Al", 0.8985, 0.0187, 0.5879], ["O", 0.5819, 0.6234, 0.4663], ["O", 0.345, 0.0143, 0.7393], ["Al", 0.7563, 0.0439, 0.7042], ["Al", 0.152, 0.7909, 0.3645], ["O", 0.7405, 0.889, 0.7314], ["O", 0.1037, 0.2612, 0.3971], ["O", 0.253, 0.5493, 0.2996], ["Ti", 0.7371, 0.7922, 0.4872], ["Al", 0.8455, 0.7457, 0.5934], ["O", 0.7738, 0.8576, 0.5587], ["Al", 0.918, 0.1091, 0.8133], ["O", 0.8902, 0.4914, 0.7958], ["O", 0.7835, 0.6292, 0.373], ["O", 0.0567, 0.7792, 0.5459], ["O", 0.6643, 0.278, 0.7658], ["Ti", 0.0535, 0.191, 0.4791], ["O", 0.9944, 0.3255, 0.4836], ["O", 0.5506, 0.637, 0.7505], ["Ti", 0.6308, 0.8234, 0.7995], ["H", 0.4821, 0.9671, 0.2143], ["H", 0.1323, 0.0417, 0.2281], ["H", 0.5647, 0.2754, 0.2635], ["H", 0.0668, 0.6917, 0.2439], ["H", 0.1679, 0.8151, 0.8395], ["H", 0.9035, 0.8389, 0.9137], ["H", 0.3685, 0.9221, 0.8928], ["H", 0.107, 0.0763, 0.8241]]}, "structure_after_r2scan": {"lattice_angstrom": [[10.97, 0.0, 0.0], [-5.485, 9.5, 0.0], [0.0, 0.0, 24.726]], "sites_fractional": [["W", 0.1349, 0.6538, 0.0554], ["S", 0.8026, 0.3208, 0.9911], ["S", 0.8022, 0.3212, 0.1181], ["W", 0.3031, 0.9882, 0.0553], ["S", 0.9696, 0.6544, 0.9912], ["S", 0.9674, 0.653, 0.1182], ["W", 0.1357, 0.1545, 0.055], ["S", 0.8022, 0.8212, 0.9918], ["S", 0.8023, 0.8208, 0.1183], ["W", 0.302, 0.4877, 0.055], ["S", 0.9692, 0.1542, 0.9913], ["S", 0.9692, 0.1546, 0.1185], ["W", 0.4696, 0.821, 0.0551], ["S", 0.1357, 0.4881, 0.9915], ["S", 0.1352, 0.4873, 0.1188], ["W", 0.4691, 0.3213, 0.0544], ["S", 0.1366, 0.988, 0.9918], ["S", 0.1354, 0.9873, 0.1184], ["W", 0.6353, 0.6539, 0.0548], ["S", 0.3017, 0.3212, 0.9912], ["S", 0.3028, 0.3212, 0.1183], ["W", 0.8027, 0.9882, 0.055], ["S", 0.4684, 0.6541, 0.9915], ["S", 0.4692, 0.6541, 0.1186], ["W", 0.6356, 0.1544, 0.0547], ["S", 0.3019, 0.8204, 0.9927], ["S", 0.3033, 0.8207, 0.1182], ["W", 0.8021, 0.4877, 0.0544], ["S", 0.4687, 0.1538, 0.9911], ["S", 0.4699, 0.1561, 0.1182], ["W", 0.9691, 0.8204, 0.0548], ["S", 0.6357, 0.488, 0.9909], ["S", 0.6355, 0.4873, 0.1181], ["W", 0.9692, 0.3209, 0.0548], ["S", 0.6356, 0.9874, 0.9913], ["S", 0.636, 0.9884, 0.1185], ["O", 0.2725, 0.7546, 0.4047], ["Al", 0.3998, 0.5439, 0.7143], ["Al", 0.8977, 0.5439, 0.375], ["O", 0.7033, 0.521, 0.7189], ["Ti", 0.4318, 0.7988, 0.4382], ["Al", 0.1068, 0.7294, 0.6147], ["Al", 0.9989, 0.2095, 0.341], ["Ti", 0.7831, 0.7363, 0.7175], ["Al", 0.4704, 0.2716, 0.3516], ["Al", 0.4874, 0.5379, 0.8127], ["O", 0.4234, 0.4553, 0.6593], ["O", 0.1932, 0.9058, 0.6485], ["O", 0.4685, 0.68, 0.3899], ["O", 0.5016, 0.1464, 0.3837], ["O", 0.323, 0.4451, 0.778], ["O", 0.1468, 0.7434, 0.2191], ["O", 0.291, 0.5984, 0.6887], ["O", 0.0089, 0.6895, 0.4213], ["Al", 0.8596, 0.3398, 0.7513], ["O", 0.9, 0.039, 0.4635], ["O", 0.6369, 0.0986, 0.6886], ["O", 0.9158, 0.8113, 0.4705], ["O", 0.5081, 0.2648, 0.6833], ["O", 0.4926, 0.2867, 0.2832], ["Al", 0.7044, 0.1403, 0.6185], ["O", 0.7613, 0.3812, 0.3581], ["O", 0.5133, 0.8748, 0.7915], ["O", 0.0325, 0.4749, 0.3918], ["O", 0.8278, 0.1424, 0.3685], ["O", 0.2452, 0.2089, 0.4761], ["O", 0.181, 0.0138, 0.2556], ["O", 0.8144, 0.4569, 0.4973], ["O", 0.7877, 0.6953, 0.799], ["Ti", 0.7386, 0.0034, 0.4213], ["Al", 0.0875, 0.5064, 0.3229], ["Al", 0.7915, 0.2581, 0.3291], ["Al", 0.1218, 0.4795, 0.4494], ["O", 0.1139, 0.7933, 0.8067], ["O", 0.9801, 0.8378, 0.7324], ["O", 0.217, 0.6073, 0.8221], ["O", 0.2884, 0.9109, 0.3207], ["O", 0.5615, 0.9518, 0.3887], ["Ti", 0.5853, 0.4351, 0.658], ["O", 0.8586, 0.1717, 0.7589], ["Al", 0.8324, 0.3036, 0.5056], ["Ti", 0.499, 0.0, 0.321], ["O", 0.7588, 0.836, 0.4006], ["O", 0.497, 0.679, 0.8504], ["O", 0.7158, 0.1626, 0.4652], ["O", 0.4305, 0.9633, 0.4759], ["Ti", 0.3953, 0.9379, 0.548], ["O", 0.772, 0.6345, 0.5368], ["O", 0.7248, 0.6973, 0.6494], ["Al", 0.6491, 0.4433, 0.5279], ["O", 0.0326, 0.1617, 0.5543], ["Ti", 0.717, 0.4787, 0.79], ["O", 0.4295, 0.0006, 0.2328], ["O", 0.2996, 0.0366, 0.5495], ["Ti", 0.9577, 0.6634, 0.4957], ["O", 0.281, 0.4852, 0.5647], ["Al", 0.2253, 0.6101, 0.5515], ["O", 0.4775, 0.4108, 0.3957], ["O", 0.2769, 0.4562, 0.4536], ["Ti", 0.1084, 0.4722, 0.6757], ["Al", 0.1779, 0.0229, 0.6012], ["O", 0.8158, 0.2908, 0.5788], ["O", 0.8155, 0.0699, 0.6381], ["O", 0.0728, 0.5416, 0.6083], ["Al", 0.5484, 0.1394, 0.4507], ["O", 0.78, 0.9722, 0.8407], ["O", 0.1298, 0.3296, 0.6574], ["Ti", 0.6036, 0.6082, 0.3848], ["O", 0.9797, 0.8373, 0.8827], ["O", 0.0669, 0.8992, 0.3636], ["Al", 0.9076, 0.8045, 0.3991], ["O", 0.0353, 0.0323, 0.8037], ["Al", 0.2836, 0.3099, 0.4122], ["O", 0.0366, 0.6384, 0.3226], ["Al", 0.0836, 0.6173, 0.7813], ["O", 0.9962, 0.9417, 0.6169], ["Al", 0.5298, 0.1499, 0.7266], ["O", 0.2833, 0.1915, 0.3595], ["Al", 0.145, 0.0549, 0.323], ["O", 0.2758, 0.2108, 0.5968], ["O", 0.472, 0.4231, 0.539], ["O", 0.9216, 0.6415, 0.6316], ["O", 0.6828, 0.4182, 0.6011], ["O", 0.6297, 0.8807, 0.4773], ["O", 0.1323, 0.6968, 0.7156], ["O", 0.5558, 0.0359, 0.5816], ["O", 0.4978, 0.8423, 0.2923], ["O", 0.8835, 0.3863, 0.6813], ["O", 0.65, 0.1388, 0.2912], ["O", 0.0205, 0.0945, 0.3035], ["O", 0.3244, 0.8526, 0.8721], ["O", 0.968, 0.3332, 0.3013], ["O", 0.058, 0.2789, 0.8415], ["Al", 0.2534, 0.9013, 0.2499], ["O", 0.0601, 0.4388, 0.7535], ["Ti", 0.1781, 0.8796, 0.7223], ["O", 0.5655, 0.609, 0.3134], ["Al", 0.9672, 0.8356, 0.813], ["O", 0.1054, 0.5932, 0.4993], ["Al", 0.2709, 0.3633, 0.6133], ["Al", 0.868, 0.4568, 0.6185], ["Ti", 0.4371, 0.6684, 0.3159], ["O", 0.3825, 0.6938, 0.5055], ["O", 0.5637, 0.4386, 0.8285], ["O", 0.5336, 0.2561, 0.4992], ["Al", 0.1654, 0.4259, 0.8056], ["O", 0.2783, 0.7722, 0.5861], ["Al", 0.3665, 0.2272, 0.5282], ["Al", 0.3836, 0.7545, 0.8383], ["Al", 0.411, 0.5368, 0.5058], ["Al", 0.9058, 0.0233, 0.591], ["O", 0.584, 0.6211, 0.4695], ["O", 0.3541, 0.0162, 0.7426], ["Al", 0.7649, 0.0493, 0.7069], ["Al", 0.1527, 0.7898, 0.3667], ["O", 0.7526, 0.8951, 0.7335], ["O", 0.1028, 0.2573, 0.4], ["O", 0.2544, 0.5451, 0.306], ["Ti", 0.7396, 0.7932, 0.4904], ["Al", 0.859, 0.7502, 0.5947], ["O", 0.785, 0.8622, 0.5608], ["Al", 0.9318, 0.1205, 0.8151], ["O", 0.9001, 0.5017, 0.7955], ["O", 0.7844, 0.6272, 0.3781], ["O", 0.0493, 0.779, 0.5528], ["O", 0.6733, 0.2851, 0.7684], ["Ti", 0.056, 0.1931, 0.4822], ["O", 0.9971, 0.3278, 0.4868], ["O", 0.5597, 0.6436, 0.7507], ["Ti", 0.6465, 0.8327, 0.8021], ["H", 0.4836, 0.9684, 0.2134], ["H", 0.129, 0.0325, 0.2288], ["H", 0.5651, 0.2772, 0.2655], ["H", 0.0595, 0.6859, 0.2379], ["H", 0.1839, 0.8275, 0.8373], ["H", 0.9135, 0.8475, 0.9048], ["H", 0.3859, 0.9456, 0.8858], ["H", 0.1158, 0.0838, 0.8272]]}, "definitions": "The barrier for holes is the channel's valence edge less the insulator's, and that for electrons is the insulator's conduction edge less the channel's. By our own rule, the glass's valence edge passes over one filled level for every 20 anions, which in oxides usually puts it 0.2 to 0.7 eV under the highest, and with nitrogen can put it further. Its conduction edge passes over up to as many empty levels that are spread over fewer than ten atoms.", "run_times": ["r²SCAN and HSE06 on the channel in our DFT code, 2 runs (3 to 12 atoms): 22 to 28 s each on 16 vCPUs (AMD EPYC, Intel Xeon).", "melt, quench and vibrations of the glass with PET-MAD, 6 runs (114 atoms): 2,612 to 3,048 s each on 4 vCPUs (AMD EPYC).", "r²SCAN relaxation of the glass in our DFT code, 6 runs (114 atoms): 104 to 600 s each on 16 vCPUs (AMD EPYC, Intel Xeon).", "levels of the glass in our DFT code, once with HSE06 and twice with dielectric-dependent PBE0, 6 runs (114 atoms): 201 to 953 s each on 16 vCPUs (AMD EPYC).", "melt and quench of the film with PET-MAD, 16 runs (142 atoms): 2,264 to 2,552 s each on 4 vCPUs (AMD EPYC).", "relaxation of the sheet on the film with PET-MAD and D3, 16 runs (178 atoms): 269 to 775 s each on 4 vCPUs (AMD EPYC, Intel Xeon).", "r²SCAN+rVV10 relaxation of the stack in our DFT code, 16 runs (178 atoms): 60 to 148 s each on 16 vCPUs (AMD EPYC, Intel Xeon)."]}